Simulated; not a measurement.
{"formula": "Pb2(VO)3(SeO3)5", "space_group": "Pnma", "property": "relaxed structure and ground state", "method": {"name": "r²SCAN+rVV10", "program": "dft", "spin_orbit_shift_from": {"band gap": "r²SCAN+rVV10+SOC", "formation energy": "r²SCAN+rVV10+SOC"}, "in_general": "The crystal is relaxed with density functional theory in a plane-wave PAW code, using r²SCAN+rVV10, with spin. That is r²SCAN, a meta-GGA functional, with the nonlocal rVV10 term for dispersion forces. DFT starts from a learned potential's guess (PET-MAD or PET-OMat) where that lies near the starting structure, and from the starting structure too where the guess goes far. A few collinear magnetic orders are tried wherever a moment survives, and the relaxation keeps the starting symmetry unless such an order lowers it. All this is at 0 K, for perfectly ordered crystals, without zero-point energy, spin–orbit coupling or a Hubbard U."}, "values": {"volume_Å3_per_atom": 14.33, "density_g_per_cm3": 5.17, "formation_energy_eV_per_atom": -1.535, "cohesive_energy_eV_per_atom": 4.6, "band_gap_eV": 1.78, "least_direct_gap_eV": 1.78, "formation_energy_with_spin_orbit_eV_per_atom": -1.508, "band_gap_with_spin_orbit_eV": 1.77, "magnetic_order": "antiferromagnetic", "net_spin_moment_μB_per_formula_unit": 0.0, "largest_atomic_spin_moment_μB": 0.7}, "structure": {"cell": {"a": 16.704, "b": 10.686, "c": 8.991}, "sites": [["Pb", "4c", 0.1912, 0.25, 0.121], ["Pb", "4c", 0.2797, 0.25, 0.6474], ["V", "4c", 0.4747, 0.25, 0.5188], ["V", "8d", 0.1567, 0.507, 0.4717], ["Se", "4c", 0.0582, 0.25, 0.5991], ["Se", "8d", 0.0449, 0.0185, 0.1837], ["Se", "8d", 0.184, 0.5222, 0.8286], ["O", "4c", 0.0358, 0.25, 0.7789], ["O", "4c", 0.4259, 0.25, 0.3642], ["O", "8d", 0.0558, 0.1161, 0.0321], ["O", "8d", 0.0832, 0.6026, 0.4577], ["O", "8d", 0.0926, 0.6115, 0.1155], ["O", "8d", 0.1197, 0.0871, 0.2852], ["O", "8d", 0.1277, 0.1289, 0.6053], ["O", "8d", 0.2141, 0.5658, 0.6518], ["O", "8d", 0.243, 0.6237, 0.922], ["O", "8d", 0.2512, 0.6017, 0.3665]], "relaxed_in": "r²SCAN+rVV10", "starting_structure": "a measured one from the Crystallography Open Database", "before_relaxation": {"space_group": "Pnma", "cell": {"a": 17.013, "b": 10.71, "c": 9.059}, "sites": [["Pb", "4c", 0.1918, 0.25, 0.1327], ["Pb", "4c", 0.2823, 0.25, 0.644], ["V", "4c", 0.4787, 0.25, 0.5202], ["V", "8d", 0.1573, 0.5075, 0.4729], ["Se", "4c", 0.0622, 0.25, 0.6052], ["Se", "8d", 0.0455, 0.0188, 0.1835], ["Se", "8d", 0.1869, 0.519, 0.8268], ["O", "4c", 0.0421, 0.25, 0.7823], ["O", "4c", 0.4294, 0.25, 0.3704], ["O", "8d", 0.058, 0.1164, 0.0352], ["O", "8d", 0.0869, 0.605, 0.4687], ["O", "8d", 0.0887, 0.6137, 0.1181], ["O", "8d", 0.1191, 0.0821, 0.2867], ["O", "8d", 0.1292, 0.1309, 0.6037], ["O", "8d", 0.2156, 0.5633, 0.6531], ["O", "8d", 0.2422, 0.6227, 0.9207], ["O", "8d", 0.2488, 0.6019, 0.3646]]}}, "measured": ["The calculation began from the structure of COD 4315914 (Li et al., Inorganic Chemistry, 2010, doi:10.1021/ic100462r)."], "notes_on_the_results": {"notes": ["Relaxed Pb₂(VO)₃(SeO₃)₅: space group Pnma, 112 atoms in the primitive cell, 14.33 Å³ per atom, 5.17 g/cm³", "Neighbours: Pb1 has 8 O at 2.54 to 2.94 Å [2 more O at 3.22 Å]. Pb2 has 8 O at 2.46 to 2.87 Å. V1 and V2 have 6 O (1 at 1.60 to 1.61 and 5 at 1.95 to 2.23 Å) [VO₆ octahedron, uneven bonds, angles 69 to 109°]. Se1, Se2 and Se3 have 3 O at 1.66 to 1.74 Å [SeO₃ trigonal pyramid]. O1 has 1 Se at 1.66 Å and 1 V at 2.09 Å (Se–O–V 164°). O2 and O4 have 1 V at 1.60 to 1.61 Å. O3, O5, O6 and O7 have 1 Se at 1.71 to 1.74 Å, 1 V at 1.95 to 2.05 Å (Se–O–V 116 to 135°) and 1 Pb at 2.58 to 2.87 Å. O8 has 1 Se at 1.73 Å, 1 V at 1.98 Å (Se–O–V 122°) and 1 Pb at 2.54 Å. O9 has 1 Se at 1.69 Å, 1 V at 2.23 Å and 1 Pb at 2.46 Å. O10 has 1 Se at 1.74 Å, 1 V at 2.10 Å (Se–O–V 101°) and 2 Pb at 2.58 and 2.94 Å. The shortest Pb–V distance is 3.46 Å.", "Formation energy: −1.535 eV per atom, from fcc Pb (space group Fm-3m), bcc V (space group Im-3m), trigonal Se (space group P3_121) and O₂ molecules.", "Magnetism: undecided, since the lowest states are too close to rank with confidence. One has a net moment of 1.0 μB per formula unit, and the results here are for another, which is antiferromagnetic, with no net moment. Spins are opposed in all of the V2–V2 pairs at 5.19 Å and in all at 5.26 Å. The moments within atomic spheres, whose radii are about 0.4 of each atom's shortest bond and so grow with it, are V1 ±0.70, V2 ±0.69, O2 ±0.11, O4 ±0.11 μB. A doubled cell would be over our limit of 160 atoms, so spins that are one cell apart were parallel in every start.", "This is the lowest state found from 45 collinear starts. On the structure relaxed from parallel spins, rougher runs with fewer k-points give the states these energies in meV per V, by the share of pairs that are opposed: this order (all of V2–V2 at 5.19 Å, all at 5.26 Å, half of V1–V2 at 5.31 Å and all of V2–V2 at 5.47 Å), −1.4; half of V2–V2 at 5.19 Å, half at 5.26 Å, 3/4 of V1–V2 at 5.31 Å and all of V2–V2 at 5.47 Å, −1.3; all of V2–V2 at 5.19 Å, none at 5.26 Å, half of V1–V2 at 5.31 Å and all of V2–V2 at 5.47 Å, −1.3; parallel, 0. With the full k-points, and relaxed only where that promised a gain, this state lies 1.4 meV per V below parallel spins. Relaxing this order promised next to no gain, so its structure is the one to which the parallel start relaxed. The gap depends on the order: in r²SCAN+rVV10 and on the same k-points, the other state, with a net moment of 1.0 μB per formula unit, has a gap that is 0.09 eV narrower. In the rougher runs, an opposed order at −1.4 meV per V has a gap in r²SCAN+rVV10 that is 0.18 eV wider than parallel spins'. The list leaves out further states, from −1.2 up.", "Band gap (r²SCAN+rVV10): 1.78 eV, direct, at Γ.", "Band gap in r²SCAN+rVV10, with spin–orbit coupling: 1.77 eV, against 1.78 eV without it.", "Spin moments in μB with the coupling (and without it, on the same k-mesh), given without their signs, and started from the ground state's own along c: V 0.69 (0.69). Orbital moments aren't counted.", "In r²SCAN+rVV10 the coupling raises the formation energy by 0.027 eV per atom, to −1.508."]}, "run_times": {"this_calculation": ["The learned potential PET-OMat, first guess at the structure, which DFT may not use (112 atoms): 21 s on 4 vCPUs (AMD EPYC).", "r²SCAN+rVV10 single point, 51 runs (112 atoms): from 25 s (4 k-points, spin-polarised, light settings) to 45 min (36 k-points, spin-polarised) on 16 vCPUs, summing to 2.2 h.", "r²SCAN+rVV10 relaxation (112 atoms, 8 k-points, spin-polarised, 8 steps): 7.6 min on 16 vCPUs (Intel Xeon).", "r²SCAN+rVV10 single point with band energies, 2 runs (112 atoms, 36 k-points, spin-polarised): 13 min (bands at 20 k-points) and 13 min (bands at 38 k-points) on 16 vCPUs (Intel Xeon).", "r²SCAN+rVV10+SOC single point with band energies (112 atoms, 4 k-points, bands at 12 k-points): 3.3 h on 16 vCPUs (Intel Xeon).", "Together these used 97 vCPU-hours."]}}